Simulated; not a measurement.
{"formula": "Ba2NdBiO6", "space_group": "C2/m", "property": "relaxed structure and formation energy", "method": {"name": "r²SCAN", "program": "our DFT code", "known_error": "On compounds of trivalent lanthanides with 4f in the core in our tests, it missed measured volumes by 1.5% and five formation enthalpies by 0.1 eV per atom on average. Its competing phases and elements may have used any of our builds. Put on one zero, their energies agreed within 0.13 meV per atom in nine of ten, but about one magnetic run in fifty ended in another state."}, "notes": ["The values with spin–orbit coupling rest on a further run, with no atom moved. All the others leave it out. In our tests on four compounds of Pb, formation energies lay 0.12 eV per atom below measured enthalpies on average without the coupling, and 0.03 below with it.", "The hull is built from a list of measured and predicted phases of these elements, in the same method. Most of those were relaxed by a learned potential and then loosely by DFT, which in a few left the potential's cell as it was.", "A label such as O1 counts that element's sites, in the structure's order.", "The formation energy is relative to bcc Ba, double hcp Nd, rhombohedral Bi and O₂ molecules.", "Nd is calculated as trivalent, with its 4f electrons held in the core, so their moment and levels are left out. Its PAW file is pslibrary's, regenerated with an added f projector that was set by agreement with VASP.", "Holding 4f in the core leaves false steps in formation energy from one lanthanide to the next. In our tests against measurement, and relative to La₂O₃, the sesquioxides in plain r²SCAN are bound too weakly by 0.4 eV for each Pr, 0.25 for Nd and 0.1 for Sm, and too strongly by up to 0.1 for Tb to Er and 0.2 for Tm. Gd's and Lu's, with 4f in the valence, are 0.15 and 0.2 too weak on that scale. The steps are smaller in alloys. The energy above the hull mostly cancels these steps. A frozen 4f shell overstates the lanthanides' contraction. In our r²SCAN tests against measured cells, insulators' volumes were typically 2% too large with Pr or Nd and 1 to 2% too small with Dy to Tm, against 0.5% too large with Y, La or Lu.", "The gap in r²SCAN is usually too narrow, but the 4f levels that are left out, above all Pr's and Tb's, can really lie inside a wide gap, and make the real one narrower still.", "Its values with spin–orbit coupling are our DFT code's without it, plus the changes that VASP finds in r²SCAN, since our DFT code can't add it with our PAW files that hold 4f electrons in the core."], "caution": "Some of these results are doubtful; see the notes after them.", "structure": {"cell": {"a": 10.659, "b": 6.169, "c": 6.222, "beta": 125.24}, "sites": [["Ba", "4i", 0.2481, 0, 0.7413], ["Nd", "2a", 0, 0, 0], ["Bi", "2d", 0, 0.5, 0.5], ["O", "4i", 0.2638, 0, 0.1918], ["O", "8j", 0.0395, 0.2604, 0.3042]], "relaxed_in": "r²SCAN", "before_relaxation": {"source": "a calculated one from the Materials Project", "space_group": "C2/m", "cell": {"a": 10.778, "b": 6.242, "c": 6.284, "beta": 125.16}, "sites": [["Ba", "4i", 0.2483, 0, 0.7398], ["Nd", "2a", 0, 0, 0], ["Bi", "2d", 0, 0.5, 0.5], ["O", "4i", 0.2618, 0, 0.1894], ["O", "8j", 0.0404, 0.2589, 0.3025]]}}, "values": {"formation_energy_eV_per_atom": -2.587, "energy_above_hull_meV_per_atom": 0, "band_gap_eV": 2.55, "gap_is_direct": false, "least_direct_gap_eV": 2.63, "density_g_per_cm3": 7.19, "volume_Å3_per_atom": 16.71, "magnetic_order_without_4f_moments": "none", "formation_energy_with_spin_orbit_eV_per_atom": -2.546, "band_gap_with_spin_orbit_eV": 2.56, "least_direct_gap_with_spin_orbit_eV": 2.65, "dimensions_of_bonding": 3, "is_polar": false, "nearest_neighbours_Å": {"Bi–O": 2.11, "Nd–O": 2.33, "Ba–O": 2.71}, "neighbours": {"Ba": "11 O at 2.71 to 3.40 Å [1 more O at 3.52 Å]", "Nd": "6 O (4 at 2.33 and 2 at 2.34 Å) [NdO₆ octahedron]", "Bi": "6 O at 2.11 Å [BiO₆ octahedron]", "O1": "1 Bi at 2.11 Å, 1 Nd at 2.34 Å and 3 Ba (1 at 2.71 and 2 at 3.12 Å)", "O2": "1 Bi at 2.11 Å, 1 Nd at 2.33 Å and 4 Ba (2 at 2.82 to 2.85 and 2 at 3.33 to 3.40 Å)"}, "shortest_distances_of_other_pairs_Å": {"Ba–Bi": 3.76, "Ba–Nd": 3.77}, "lowest_mixture_of_other_formulas": [{"formula": "Ba4Bi2O9", "space_group": "P-1", "share_of_atoms": 0.75, "formation_energy_eV_per_atom": -2.152, "structure_is_by_analogy": true}, {"formula": "Nd2O3", "space_group": "Ia-3", "share_of_atoms": 0.25, "formation_energy_eV_per_atom": -3.616, "structure_is_from": "the Materials Project"}], "energy_above_that_mixture_meV_per_atom": -69}, "notes_on_the_results": {"notes": ["A learned potential took the relaxation's first steps, and DFT finished it. Its relaxation looked for no distortion of lower symmetry, except any that an order of spins or orbitals brings. A separate calculation of its harmonic phonons, in the same method, gave an imaginary mode. That may mean that the crystal would distort at 0 K. These values are for the structure as given.", "Through its 11 O, Ba shares faces with 4 Ba, 3 Nd and 3 Bi, edges with 2 Ba, 1 Nd and 1 Bi, and corners with 10 Ba. Through its 6 O, Nd shares faces with 6 Ba, edges with 2 Ba, and corners with 6 Bi. Through its 6 O, Bi shares faces with 6 Ba, edges with 2 Ba, and corners with 6 Nd.", "Another structure of this formula, one built by analogy with a form of Ba₂LuBiO₆, in space group R-3, is level with the crystal, and has nearly the same volume.", "The relaxed crystal is itself among the listed phases, one from the Materials Project, and the Materials Project or the COD lists a sample in its space group.", "No moments survive from a start with parallel spins.", "The band gap is indirect, from the zone-boundary point k = (0, 0, 0.5) to the zone-boundary point k = (1, 0, 0). The least direct gap lies at the zone-boundary point k = (1, 0, 0). Here k is in the reciprocal axes of the conventional cell.", "In VASP's r²SCAN, the gap with spin–orbit coupling is 2.56 eV, against 2.55 eV without it."]}, "run_times": {"relaxation_and_ground_state": ["The learned potential PET-OMat, first guess at the structure, which DFT may not use (10 atoms): 8 s on 4 vCPUs (AMD EPYC).", "Our DFT code, r²SCAN single point, 2 runs (10 atoms): 11 s (60 k-points, spin-polarised) and 17 s (6×6×6 k-mesh) on 4 vCPUs (AMD EPYC).", "Our DFT code, r²SCAN relaxation (10 atoms, 60 k-points, 6 steps): 13 s on 4 vCPUs (AMD EPYC).", "Our DFT code, r²SCAN single point with band energies, 2 runs (10 atoms, 60 k-points): 10 s (bands at 19 k-points) and 15 s (bands at 116 k-points) on 4 vCPUs (AMD EPYC)."]}}